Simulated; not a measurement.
{"formula": "RbAgHg2Br6", "space_group": "C2/c", "property": "relaxed structure and formation energy", "method": {"name": "r²SCAN+rVV10", "program": "dft"}, "notes": ["The values with spin–orbit coupling rest on a further run, with no atom moved. All the others leave it out.", "The hull is built from a list of measured and predicted phases of these elements, in the same method. Most of those were relaxed by a learned potential and then loosely by DFT, which in a few left the potential's cell as it was.", "In our tests the cohesive energies of 22 transition metals missed by 0.4 eV per atom on average, and a compound carries its elements' errors in proportion.", "A label such as Br1 counts that element's sites, in the structure's order.", "The formation energy is relative to bcc Rb, fcc Ag, solid Hg and solid Br₂.", "Our list of phases has no other structure of this formula, so none was compared.", "r²SCAN+rVV10 puts Cu's and Ag's filled d levels too high, so such a compound's gap is typically 1 to 2 eV too narrow, and can close."], "caution": "Some of these results are doubtful; see the notes after them.", "values": {"formation_energy_eV_per_atom": -0.75, "energy_above_hull_meV_per_atom": 78, "cohesive_energy_eV_per_atom": 2.19, "band_gap_eV": 1.55, "gap_is_direct": true, "least_direct_gap_eV": 1.55, "density_g_per_cm3": 5.18, "volume_Å3_per_atom": 34.42, "magnetic_order": "none", "formation_energy_with_spin_orbit_eV_per_atom": -0.747, "band_gap_with_spin_orbit_eV": 1.53, "least_direct_gap_with_spin_orbit_eV": 1.53, "dimensions_of_bonding": 3, "is_polar": false, "nearest_neighbours_Å": {"Ag–Br": 2.59, "Hg–Br": 2.61, "Rb–Br": 3.27}, "neighbours": {"Rb": "8 Br at 3.27 to 3.64 Å", "Ag": "4 Br (2 at 2.59 and 2 at 2.84 Å) [AgBr₄, with angles of 92, 98, 106 and 154°]", "Hg": "4 Br at 2.61 to 2.73 Å [HgBr₄ tetrahedron, angles 99 to 117°]", "Br1": "1 Hg at 2.61 Å, 1 Ag at 2.84 Å (Hg–Br–Ag 121°) and 2 Rb at 3.36 and 3.45 Å", "Br2": "1 Ag at 2.59 Å, 1 Hg at 2.63 Å (Ag–Br–Hg 132°) and 1 Rb at 3.27 Å", "Br3": "2 Hg at 2.67 and 2.73 Å (106° apart) and 1 Rb at 3.64 Å"}, "lowest_mixture_of_other_formulas": [{"formula": "RbHgBr3", "space_group": "Pnma", "share_of_atoms": 0.5, "formation_energy_eV_per_atom": -1.157, "structure_is_by_analogy": true}, {"formula": "HgBr2", "space_group": "Cmc2_1", "share_of_atoms": 0.3, "formation_energy_eV_per_atom": -0.542, "structure_is_from": "the Materials Project"}, {"formula": "AgBr", "space_group": "Fm-3m", "share_of_atoms": 0.2, "formation_energy_eV_per_atom": -0.436, "structure_is_from": "the Materials Project"}], "energy_above_that_mixture_meV_per_atom": 78}, "structure": {"cell": {"a": 14.845, "b": 12.376, "c": 8.017, "beta": 110.81}, "sites": [["Rb", "4e", 0, 0.1647, 0.25], ["Ag", "4e", 0, 0.7969, 0.25], ["Hg", "8f", 0.1959, 0.4349, 0.2116], ["Br", "8f", 0.1168, 0.0533, 0.6507], ["Br", "8f", 0.1401, 0.2505, 0.0423], ["Br", "8f", 0.1214, 0.4079, 0.475]], "relaxed_in": "r²SCAN+rVV10", "before_relaxation": {"source": "a calculated one from the Alexandria database", "space_group": "C2/c", "cell": {"a": 16.088, "b": 13.011, "c": 8.633, "beta": 116.64}, "sites": [["Rb", "4e", 0, 0.1783, 0.25], ["Ag", "4e", 0, 0.8141, 0.25], ["Hg", "8f", 0.2106, 0.4262, 0.1464], ["Br", "8f", 0.1086, 0.055, 0.6565], ["Br", "8f", 0.1386, 0.2389, 0.0528], ["Br", "8f", 0.139, 0.4352, 0.3962]]}}, "notes_on_the_results": {"notes": ["DFT reaches this structure both by itself and after a learned potential has taken the relaxation's first steps. No distortion of lower symmetry was looked for, except any that an order of spins or orbitals brings, so the crystal may be unstable against one.", "The crystal's relaxation moved far from the starting structure.", "Through its 4 Br, Ag shares corners with 4 Hg. Through its 4 Br, Hg shares corners with 2 Ag and 2 Hg (Hg–Br–Hg 106°). That count leaves out Rb.", "No moments survive from a start with parallel spins.", "The band gap is direct, at Γ."], "on_the_method": {"known_error": "On compounds with a large volume per atom in our tests, it missed measured formation enthalpies by 0.06 eV per atom and volumes by 1.7% on average. Its competing phases and elements may have used any of our builds. Put on one zero, their energies agreed within 0.13 meV per atom in nine of ten, but about one magnetic run in fifty ended in another state."}}, "run_times": {"relaxation_and_ground_state": ["The learned potential PET-MAD, first guess at the structure, which DFT may not use (20 atoms): 19 s on 4 vCPUs (AMD EPYC).", "r²SCAN+rVV10 single point, 3 runs (20 atoms): from 6 s (18 k-points, spin-polarised) to 21 s (60 k-points) on 16 vCPUs, summing to 45 s.", "r²SCAN+rVV10 single point (20 atoms, 12 k-points): 21 s on 4 vCPUs (Intel Xeon).", "r²SCAN+rVV10 relaxation, 4 runs (20 atoms): from 11 s (18 k-points, 2 steps) to 30 s (12 k-points, 10 steps) on 16 vCPUs, summing to 86 s.", "r²SCAN+rVV10 single point with band energies, 2 runs (20 atoms, 18 k-points): 8 s (bands at 5 k-points) and 36 s (bands at 58 k-points) on 16 vCPUs (Intel Xeon).", "r²SCAN+rVV10+SOC single point with band energies (20 atoms, 12 k-points, bands at 10 k-points): 25 s on 16 vCPUs (Intel Xeon).", "Together these used 56 vCPU-minutes."]}}